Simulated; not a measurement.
{"formula": "CsAuAsS3", "space_group": "C2/m", "property": "relaxed structure and formation energy", "method": {"name": "r²SCAN+rVV10", "program": "dft"}, "notes": ["A learned potential took the relaxation's first steps, and DFT finished it. No distortion of lower symmetry was looked for, except any that an order of spins or orbitals brings, so the crystal may be unstable against one.", "The values with spin–orbit coupling rest on a further run, with no atom moved. All the others leave it out.", "The hull is built from a list of measured and predicted phases of these elements, in the same method. Most of those were relaxed by a learned potential and then loosely by DFT, which in a few left the potential's cell as it was.", "In our tests the cohesive energies of 22 transition metals missed by 0.4 eV per atom on average, and a compound carries its elements' errors in proportion.", "A label such as S1 counts that element's sites, in the structure's order.", "The formation energy is relative to bcc Cs, fcc Au, grey As and orthorhombic S₈.", "Our list of phases has no other structure of this formula, so none was compared.", "The gap in r²SCAN+rVV10 is typically 20 to 30% too narrow, by our tests."], "values": {"formation_energy_eV_per_atom": -0.571, "energy_above_hull_meV_per_atom": 13, "cohesive_energy_eV_per_atom": 3.39, "band_gap_eV": 1.32, "gap_is_direct": true, "least_direct_gap_eV": 1.32, "density_g_per_cm3": 4.92, "volume_Å3_per_atom": 28.16, "magnetic_order": "none", "formation_energy_with_spin_orbit_eV_per_atom": -0.565, "band_gap_with_spin_orbit_eV": 1.29, "least_direct_gap_with_spin_orbit_eV": 1.29, "dimensions_of_bonding": 3, "is_polar": false, "nearest_neighbours_Å": {"As–S": 2.1, "Au–S": 2.29, "Cs–S": 3.61}, "neighbours": {"Cs": "9 S at 3.61 to 3.67 Å", "Au": "2 S at 2.29 Å (177° apart)", "As": "3 S (1 at 2.10 and 2 at 2.21 Å) and 1 As at 2.48 Å", "S1": "1 As at 2.10 Å and 3 Cs (1 at 3.61 and 2 at 3.62 Å)", "S2": "1 As at 2.21 Å, 1 Au at 2.29 Å (As–S–Au 101°) and 3 Cs (1 at 3.62, 1 at 3.66 and 1 at 3.67 Å)"}, "shortest_distances_of_other_pairs_Å": {"Au–Au": 3.4, "Cs–Au": 3.93}, "lowest_mixture_of_other_formulas": [{"formula": "Cs2AuAsS4", "space_group": "P2_1/m", "share_of_atoms": 0.571, "formation_energy_eV_per_atom": -0.805, "structure_is_by_analogy": true}, {"formula": "Cs2As8S13", "space_group": "Pbcn", "share_of_atoms": 0.274, "formation_energy_eV_per_atom": -0.416, "structure_is_from": "the Materials Project"}, {"formula": "AuS", "space_group": "C2/m", "share_of_atoms": 0.119, "formation_energy_eV_per_atom": -0.089, "structure_is_from": "our own calculations"}, {"formula": "Au", "share_of_atoms": 0.036}], "energy_above_that_mixture_meV_per_atom": 13}, "structure": {"cell": {"a": 12.618, "b": 7.18, "c": 8.16, "beta": 113.89}, "sites": [["Cs", "4i", 0.2076, 0, 0.7303], ["Au", "4g", 0, 0.237, 0], ["As", "4i", 0.4665, 0, 0.3343], ["S", "4i", 0.2846, 0, 0.2069], ["S", "8j", 0.0547, 0.2449, 0.3041]], "relaxed_in": "r²SCAN+rVV10", "before_relaxation": {"source": "a calculated one from the Alexandria database", "space_group": "C2/m", "cell": {"a": 13.372, "b": 7.425, "c": 8.307, "beta": 111.77}, "sites": [["Cs", "4i", 0.2074, 0, 0.7282], ["Au", "4g", 0, 0.2502, 0], ["As", "4i", 0.4682, 0, 0.3357], ["S", "4i", 0.2979, 0, 0.2183], ["S", "8j", 0.0502, 0.2503, 0.2977]]}}, "notes_on_the_results": {"notes": ["No moments survive from a start with parallel spins.", "The band gap is direct, at the zone-boundary point k = (0, 0, 0.5). Here k is in the reciprocal axes of the conventional cell."], "on_the_method": {"known_error": "On compounds with a large volume per atom in our tests, it missed measured formation enthalpies by 0.06 eV per atom and volumes by 1.7% on average. Its competing phases and elements may have used any of our builds. Put on one zero, their energies agreed within 0.13 meV per atom in nine of ten, but about one magnetic run in fifty ended in another state."}}, "run_times": {"relaxation_and_ground_state": ["The learned potential PET-MAD, first guess at the structure, which DFT may not use (12 atoms): 7 s on 4 vCPUs (AMD EPYC).", "r²SCAN+rVV10 single point, 2 runs (12 atoms): 7 s (3×3×3 k-mesh) and 12 s (30 k-points, spin-polarised) on 4 vCPUs.", "r²SCAN+rVV10 single point (12 atoms, 120 k-points): 9 s on 16 vCPUs (Intel Xeon).", "r²SCAN+rVV10 relaxation (12 atoms, 30 k-points, 8 steps): 12 s on 16 vCPUs (Intel Xeon).", "r²SCAN+rVV10 single point with band energies, 2 runs (12 atoms, 30 k-points): 10 s (bands at 77 k-points) and 10 s (bands at 29 k-points) on 16 vCPUs (Intel Xeon).", "r²SCAN+rVV10 single point with band energies (12 atoms, 30 k-points, bands at 22 k-points): 13 s on 4 vCPUs (Intel Xeon).", "r²SCAN+rVV10+SOC single point with band energies (12 atoms, 3×3×3 k-mesh, bands at 11 k-points): 14 s on 16 vCPUs (Intel Xeon).", "Together these used 17 vCPU-minutes."]}}